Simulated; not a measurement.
{"formula": "Zn4TeSe3", "space_group": "P-43m", "property": "point defect", "of": {"defect": "Te vacancy"}, "method": {"name": "HSE06 supercell at one k-point, with the atoms relaxed from where r²SCAN+rVV10 left them after a search in PBEsol, and corrected for its size, with r²SCAN+rVV10's changes of energy in a larger supercell of 96 atoms", "program": "VASP 6.6.1, with our DFT code for the band gap and the permittivities, and pydefect 0.10.1 for the correction", "known_error": "Seven anion vacancies' levels were 0.5 eV from measured ones on average; those tests had no larger supercell and no relaxation in the hybrid."}, "notes": ["Charges from +2 to −4 were calculated, in a supercell of 48 atoms whose images lie 10.0 Å apart. There, at one mean-value k-point, away from Γ, VASP relaxed 19 defect structures with PBEsol, and then, with r²SCAN+rVV10, the best at each charge that the defect held. A relaxation stops, often at its first step in the second functional, once it is predicted to gain under 4 meV more in the first or 8 meV in the second, and that gain is counted. One that runs out of steps may have up to 50 meV left. The size correction (after Kumagai and Oba) uses a static permittivity of 9.7.", "The remaining notes are on the crystal's structure and ground state.", "The gap in r²SCAN+rVV10 is typically 20 to 30% too narrow, by our tests.", "With spin–orbit coupling a gap in r²SCAN+rVV10 is usually too narrow, so it needn't be nearer the real one than the gap without."], "caution": "Some of these results are doubtful; see the notes after them.", "values": {"host_band_gap_eV": 2.13, "stable_charges": [2, 0, -2], "further_charges_may_be_stable": true, "transition_levels": [{"charges": "+2/0", "above_valence_band_eV": 1.12, "below_conduction_band_eV": 1.0}, {"charges": "0/-2", "above_valence_band_eV": 2.08, "below_conduction_band_eV": 0.05}]}, "structure": {"cell": {"a": 5.754}, "sites": [["Zn", "4e", 0.2591, 0.2591, 0.2591], ["Te", "1a", 0, 0, 0], ["Se", "3c", 0, 0.5, 0.5]], "relaxed_in": "r²SCAN+rVV10", "starting_structure": "an ordered model of a disordered alloy, made by putting other elements into a structure from the Materials Project or the Crystallography Open Database and relaxing it with the learned potential PET-OMat"}, "ground_state": {"method": "r²SCAN+rVV10", "program": "our DFT code", "energy_above_hull_meV_per_atom": 20, "magnetic_order": "none"}, "notes_on_the_results": {"notes": ["VASP then relaxed the perfect cell and eight of the defect's structures in HSE06, on the same lattice but without dispersion forces. The perfect cell's atoms hardly moved. The valence-band top is the perfect cell's highest level, moved by r²SCAN's step from its k-point to the true top, and the gap of 2.1 eV is HSE06's by our DFT code. These values leave out spin–orbit coupling, which narrows the ground state's gap by 0.17 eV.", "With r²SCAN+rVV10, VASP also relaxed the states that are stable or nearly so in a larger supercell, of 96 atoms whose images lie 14.1 Å apart, and corrected them likewise. That changed their energies by −0.03 eV at +2, −0.07 eV at +1, −0.10 eV at 0, −0.06 eV at −1 and −0.03 eV at −2. HSE06 wasn't run in that cell, and its energies at those charges are given the same changes.", "As the Fermi level rises through the gap, the defect's charge goes from +2 to 0, then −2. (+2/0) lies 1.12 eV above the valence-band top and 1.00 eV below the conduction-band bottom. It takes more than one electron at once (negative U), and there the charge +1 lies 0.40 eV higher. (0/−2) lies 2.08 eV above the valence-band top and 0.05 eV below the conduction-band bottom. It takes more than one electron at once, but there the charge −1 lies 0.07 eV higher, so near that a negative U isn't shown.", "Counting from the valence-band top, the study from r²SCAN+rVV10's energies, in the same gap, has (+2/0) at 1.00 eV; (0/−2) at 1.90 eV.", "At a charge of +2, its 4 nearest Zn (at first 2.58 Å away) move about 0.4 Å outwards. At a charge of 0, its 4 nearest Zn (at first 2.58 Å away) move by up to 0.2 Å outwards and 0.8 Å inwards. At a charge of −2, its 4 nearest Zn (at first 2.58 Å away) move about 0.65 Å inwards.", "The defect's own relaxation in HSE06 gained 0.00 eV at +2, 0.00 eV at +1, 0.01 eV at 0, 0.01 eV at −1, 0.01 eV at −2, 0.02 eV at −3 and 0.01 eV at −4.", "The following capture's numbers are only for information, and aren't settled, since one of its two states isn't counted as stable. At a charge of +1 the defect can capture an electron from the conduction-band bottom, which frees 1.41 eV. The atoms then move, by 7.8 amu^½ Å in mass-weighted distance, and give 1.15 eV to phonons, so the emission peaks at 0.26 eV. Of that relaxation, 0.08 eV is the correction for the cell's size, mostly for the ions' polarisation beyond it. The motion and its forces are only those within the cell. By the forces that set off that motion, the phonons' mean energy is 13 meV, and so the Huang–Rhys factor is 89. That makes the band 0.29 eV wide at half its height in the cold, and 0.58 eV at 300 K. The two states' parabolas cross 0.01 eV up, which is the classical barrier to capture without light. Any error in HSE06's gap passes into these energies. This capture is at the level (+1/0), 0.72 eV above the valence-band top and 1.41 eV below the conduction-band bottom. That isn't among the levels above, since the state at a charge of +1 misses being stable by 0.40 eV where it comes nearest. In that state, with one unpaired electron and 42% of the atoms' spin on two Zn, its 4 nearest Zn (at first 2.58 Å away) move by up to 0.2 Å outwards and 0.2 Å inwards.", "That near the conduction-band bottom, and at so high a charge, (0/−2) may not lie in the gap at all, given the error of the correction for the cell's size.", "The study in r²SCAN has these doubts, which the hybrid hasn't tested. With the Fermi level at the conduction-band bottom, Se on Te's site and a distant vacancy of Se together cost 0.7 eV less, so there this vacancy may turn into such a pair."]}, "run_times": {"this_property": ["Our DFT code, r²SCAN single point, 2 runs (8 atoms): 8 s (54 k-points) and 8 s (256 k-points) on 4 vCPUs (AMD EPYC).", "Our DFT code, r²SCAN single point with band energies, 3 runs (8 atoms): from 7 s (54 k-points, bands at 3 k-points) to 10 s (54 k-points, bands at 36 k-points) on 4 vCPUs (AMD EPYC), summing to 25 s.", "Our DFT code, HSE06 single point (8 atoms, 54 k-points): 17 s on 16 vCPUs (AMD EPYC).", "Our DFT code, r²SCAN DFPT Γ-point phonons, permittivity and Born charges with their ground state (8 atoms, 5×5×5 k-mesh, 7×7×7 k-mesh for the density and further k-points of its own for the field's response): 40 s on 16 vCPUs (AMD EPYC).", "pydefect, finite-size charge corrections, 37 runs: 2 to 3 s each on 4 vCPUs, summing to 76 s.", "Its runs, timed or not, include those on the perfect crystal, and the semilocal search for the defect's structures."]}}